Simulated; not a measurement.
{"material": "amorphous Zr₀.₆Ti₀.₄O₂ on 4H-SiC", "family": "amorphous insulators on GaN and silicon carbide", "design": {"channel": "4H-SiC", "host": "Zr", "guest": "Ti", "share": 0.4, "nitrogen": 0}, "what": "one periodic stack of amorphous Zr₀.₆Ti₀.₄O₂ and 4H-SiC(0001), with two interfaces", "formula": "Ti12Zr18C120H24O72Si120", "method": "Quenched from the melt with the learned potential PET-MAD, and partly relaxed in r²SCAN with the channel's inner planes held. The barriers use this stack's line-up, HSE06 edges for the channel, and dielectric-dependent PBE0 edges for the vibrating glass. The channel is two mirrored halves, whose backs are capped with hydrogen and face each other across a gap.", "check_against_measurements": {"summary": "Barriers for holes were compared with 18 photoemission values from three groups, mostly of simple oxides on GaN. A change of insulator within one group's values was 0.63 eV off, against 1.03 eV for predicting no change, but among the metal oxides alone it was hardly better than predicting no change. Barriers for electrons failed the same check (1.6 eV off, no better than no change), and oxynitrides, the interface's own dipole and the other properties are unchecked.", "properties": {"barrier for holes": {"bar": "missed, with an error in a change of 0.63 eV, where 0.5 was allowed and predicting no change gives 1.03", "least_change_taken_as_resolved": "0.65 eV"}}, "failed": {"barrier for electrons": "an error in a change of 1.63 eV, against a bar of 0.50 and 1.60 for predicting no change"}}, "known_limit": "Against 12 measured cases on GaN and SiC, ten of this method's conduction edges were within about 0.8 eV, as often high as low. MgO's was about 3 eV too low, and that of an oxide of Al and Ti 1.5 eV too high. So a change in the barrier for electrons between insulators was no better than predicting none.", "caveats": ["By our own rule, a cell is partly crystallised if its cations' strongest Bragg peak is over half a perfect crystal's. Glassy ones have 0.15 to 0.4 of it, and some lie between.", "The hybrid's gaps of these glasses can miss those of real films by about 2 eV either way. Silica's is 9.9 eV against a measured 8.9 (Afanas'ev and Stesmans, 2000), and MgO's barriers on GaN are 2.3 eV for holes and 0.1 for electrons, against a measured 1.2 and 2.8 (Supardan and colleagues, 2019)."], "quench_ps": 13.8, "partly_crystallised": false, "strongest_bragg_peak_of_the_cations": 0.332, "barriers_ev": {"electrons": -0.069, "holes": 1.918}, "r2scan_gap_at_one_k_point_ev": 1.939, "largest_force_left_ev_angstrom": 1.105, "structure_from_learned_potential": {"lattice_angstrom": [[9.228, 5.328, 0.0], [-9.228, 5.328, 0.0], [0.0, 0.0, 43.12]], "sites_fractional": [["Si", 0.9903, 0.4917, 0.6356], ["Si", 0.161, 0.8263, 0.6363], ["Si", 0.9969, 0.9979, 0.6361], ["Si", 0.1655, 0.3385, 0.6374], ["Si", 0.3313, 0.6643, 0.6346], ["Si", 0.3306, 0.1619, 0.6358], ["Si", 0.4984, 0.4962, 0.6361], ["Si", 0.6623, 0.8304, 0.6339], ["Si", 0.494, 0.9928, 0.6348], ["Si", 0.6598, 0.3246, 0.6355], ["Si", 0.8314, 0.664, 0.6363], ["Si", 0.8309, 0.1614, 0.6356], ["C", 0.1608, 0.6596, 0.6214], ["C", 0.3281, 0.9942, 0.6211], ["C", 0.165, 0.1682, 0.6229], ["C", 0.333, 0.4984, 0.6212], ["C", 0.4961, 0.8299, 0.6198], ["C", 0.4967, 0.3294, 0.6211], ["C", 0.6648, 0.6637, 0.6216], ["C", 0.8307, 0.9967, 0.6206], ["C", 0.6631, 0.1603, 0.621], ["C", 0.8266, 0.4949, 0.6212], ["C", 0.9976, 0.8314, 0.6214], ["C", 0.9965, 0.3297, 0.6213], ["Si", 0.1653, 0.6653, 0.5774], ["Si", 0.3322, 0.9988, 0.5773], ["Si", 0.1665, 0.1674, 0.578], ["Si", 0.3332, 0.4994, 0.5773], ["Si", 0.4992, 0.8329, 0.5766], ["Si", 0.4994, 0.3328, 0.5773], ["Si", 0.6665, 0.666, 0.5774], ["Si", 0.833, 0.9996, 0.577], ["Si", 0.6661, 0.1656, 0.5772], ["Si", 0.8321, 0.4992, 0.5773], ["Si", 0.9997, 0.8331, 0.5775], ["Si", 0.9996, 0.3329, 0.5774], ["C", 0.1667, 0.5, 0.5627], ["C", 0.3333, 0.8333, 0.5627], ["C", 0.1667, 1.0, 0.5627], ["C", 0.3333, 0.3333, 0.5627], ["C", 0.5, 0.6667, 0.5627], ["C", 0.5, 0.1667, 0.5627], ["C", 0.6667, 0.5, 0.5627], ["C", 0.8333, 0.8333, 0.5627], ["C", 0.6667, 1.0, 0.5627], ["C", 0.8333, 0.3333, 0.5627], ["C", 0.0, 0.6667, 0.5627], ["C", 0.0, 0.1667, 0.5627], ["Si", 0.1667, 0.5, 0.5187], ["Si", 0.3333, 0.8333, 0.5187], ["Si", 0.1667, 1.0, 0.5187], ["Si", 0.3333, 0.3333, 0.5187], ["Si", 0.5, 0.6667, 0.5187], ["Si", 0.5, 0.1667, 0.5187], ["Si", 0.6667, 0.5, 0.5187], ["Si", 0.8333, 0.8333, 0.5187], ["Si", 0.6667, 1.0, 0.5187], ["Si", 0.8333, 0.3333, 0.5187], ["Si", 0.0, 0.6667, 0.5187], ["Si", 0.0, 0.1667, 0.5187], ["C", 0.1667, 0.6667, 0.5041], ["C", 0.3333, 0.0, 0.5041], ["C", 0.1667, 0.1667, 0.5041], ["C", 0.3333, 0.5, 0.5041], ["C", 0.5, 0.8333, 0.5041], ["C", 0.5, 0.3333, 0.5041], ["C", 0.6667, 0.6667, 0.5041], ["C", 0.8333, 0.0, 0.5041], ["C", 0.6667, 0.1667, 0.5041], ["C", 0.8333, 0.5, 0.5041], ["C", 0.0, 0.8333, 0.5041], ["C", 0.0, 0.3333, 0.5041], ["Si", 0.1667, 0.6667, 0.4603], ["Si", 0.3333, 0.0, 0.4603], ["Si", 0.1667, 0.1667, 0.4603], ["Si", 0.3333, 0.5, 0.4603], ["Si", 0.5, 0.8333, 0.4603], ["Si", 0.5, 0.3333, 0.4603], ["Si", 0.6667, 0.6667, 0.4603], ["Si", 0.8333, 0.0, 0.4603], ["Si", 0.6667, 0.1667, 0.4603], ["Si", 0.8333, 0.5, 0.4603], ["Si", 0.0, 0.8333, 0.4603], ["Si", 0.0, 0.3333, 0.4603], ["C", 1.0, 0.5, 0.4459], ["C", 0.1667, 0.8333, 0.4459], ["C", 0.0, 0.0, 0.4459], ["C", 0.1667, 0.3333, 0.4459], ["C", 0.3333, 0.6667, 0.4459], ["C", 0.3333, 0.1667, 0.4459], ["C", 0.5, 0.5, 0.4459], ["C", 0.6667, 0.8333, 0.4459], ["C", 0.5, 1.0, 0.4459], ["C", 0.6667, 0.3333, 0.4459], ["C", 0.8333, 0.6667, 0.4459], ["C", 0.8333, 0.1667, 0.4459], ["Si", 1.0, 0.5, 0.402], ["Si", 0.1667, 0.8333, 0.402], ["Si", 0.0, 0.0, 0.402], ["Si", 0.1667, 0.3333, 0.402], ["Si", 0.3333, 0.6667, 0.402], ["Si", 0.3333, 0.1667, 0.402], ["Si", 0.5, 0.5, 0.402], ["Si", 0.6667, 0.8333, 0.402], ["Si", 0.5, 1.0, 0.402], ["Si", 0.6667, 0.3333, 0.402], ["Si", 0.8333, 0.6667, 0.402], ["Si", 0.8333, 0.1667, 0.402], ["C", 0.1667, 0.6667, 0.3873], ["C", 0.3333, 0.0, 0.3873], ["C", 0.1667, 0.1667, 0.3873], ["C", 0.3333, 0.5, 0.3873], ["C", 0.5, 0.8333, 0.3873], ["C", 0.5, 0.3333, 0.3873], ["C", 0.6667, 0.6667, 0.3873], ["C", 0.8333, 0.0, 0.3873], ["C", 0.6667, 0.1667, 0.3873], ["C", 0.8333, 0.5, 0.3873], ["C", 0.0, 0.8333, 0.3873], ["C", 0.0, 0.3333, 0.3873], ["H", 0.1667, 0.6667, 0.3625], ["H", 0.3333, 0.0, 0.3625], ["H", 0.1667, 0.1667, 0.3625], ["H", 0.3333, 0.5, 0.3625], ["H", 0.5, 0.8333, 0.3625], ["H", 0.5, 0.3333, 0.3625], ["H", 0.6667, 0.6667, 0.3625], ["H", 0.8333, 0.0, 0.3625], ["H", 0.6667, 0.1667, 0.3625], ["H", 0.8333, 0.5, 0.3625], ["H", 0.0, 0.8333, 0.3625], ["H", 0.0, 0.3333, 0.3625], ["Si", 0.0008, 0.5037, 0.9994], ["Si", 0.1688, 0.8383, 0.9991], ["Si", 0.999, 0.0045, 0.9993], ["Si", 0.1676, 0.3391, 0.001], ["Si", 0.3386, 0.6738, 0.9995], ["Si", 0.3342, 0.17, 0.9997], ["Si", 0.5005, 0.5043, 0.001], ["Si", 0.6697, 0.8413, 0.0001], ["Si", 0.5018, 0.0056, 0.0003], ["Si", 0.6683, 0.337, 0.0011], ["Si", 0.8384, 0.6705, 0.9979], ["Si", 0.8358, 0.1723, 0.0007], ["C", 0.1684, 0.6707, 0.0135], ["C", 0.3345, 0.0038, 0.0141], ["C", 0.1679, 0.1705, 0.0141], ["C", 0.334, 0.5051, 0.0152], ["C", 0.5028, 0.8395, 0.0149], ["C", 0.5005, 0.3358, 0.0147], ["C", 0.6707, 0.6722, 0.0131], ["C", 0.8351, 0.0055, 0.0151], ["C", 0.6682, 0.1698, 0.0151], ["C", 0.835, 0.5038, 0.0143], ["C", 0.0021, 0.838, 0.0137], ["C", 0.0011, 0.338, 0.0148], ["Si", 0.1669, 0.6673, 0.0578], ["Si", 0.3333, 0.0005, 0.0582], ["Si", 0.1668, 0.167, 0.0582], ["Si", 0.3333, 0.5011, 0.0586], ["Si", 0.5005, 0.8344, 0.0584], ["Si", 0.4999, 0.3334, 0.0585], ["Si", 0.6679, 0.6679, 0.0577], ["Si", 0.8335, 0.0008, 0.0585], ["Si", 0.6669, 0.1668, 0.0586], ["Si", 0.8338, 0.501, 0.0582], ["Si", 0.0002, 0.834, 0.0578], ["Si", 0.0001, 0.3342, 0.0585], ["C", 0.1667, 0.5, 0.0729], ["C", 0.3333, 0.8333, 0.0729], ["C", 0.1667, 1.0, 0.0729], ["C", 0.3333, 0.3333, 0.0729], ["C", 0.5, 0.6667, 0.0729], ["C", 0.5, 0.1667, 0.0729], ["C", 0.6667, 0.5, 0.0729], ["C", 0.8333, 0.8333, 0.0729], ["C", 0.6667, 1.0, 0.0729], ["C", 0.8333, 0.3333, 0.0729], ["C", 0.0, 0.6667, 0.0729], ["C", 0.0, 0.1667, 0.0729], ["Si", 0.1667, 0.5, 0.1168], ["Si", 0.3333, 0.8333, 0.1168], ["Si", 0.1667, 1.0, 0.1168], ["Si", 0.3333, 0.3333, 0.1168], ["Si", 0.5, 0.6667, 0.1168], ["Si", 0.5, 0.1667, 0.1168], ["Si", 0.6667, 0.5, 0.1168], ["Si", 0.8333, 0.8333, 0.1168], ["Si", 0.6667, 1.0, 0.1168], ["Si", 0.8333, 0.3333, 0.1168], ["Si", 0.0, 0.6667, 0.1168], ["Si", 0.0, 0.1667, 0.1168], ["C", 0.1667, 0.6667, 0.1314], ["C", 0.3333, 0.0, 0.1314], ["C", 0.1667, 0.1667, 0.1314], ["C", 0.3333, 0.5, 0.1314], ["C", 0.5, 0.8333, 0.1314], ["C", 0.5, 0.3333, 0.1314], ["C", 0.6667, 0.6667, 0.1314], ["C", 0.8333, 0.0, 0.1314], ["C", 0.6667, 0.1667, 0.1314], ["C", 0.8333, 0.5, 0.1314], ["C", 0.0, 0.8333, 0.1314], ["C", 0.0, 0.3333, 0.1314], ["Si", 0.1667, 0.6667, 0.1752], ["Si", 0.3333, 0.0, 0.1752], ["Si", 0.1667, 0.1667, 0.1752], ["Si", 0.3333, 0.5, 0.1752], ["Si", 0.5, 0.8333, 0.1752], ["Si", 0.5, 0.3333, 0.1752], ["Si", 0.6667, 0.6667, 0.1752], ["Si", 0.8333, 0.0, 0.1752], ["Si", 0.6667, 0.1667, 0.1752], ["Si", 0.8333, 0.5, 0.1752], ["Si", 0.0, 0.8333, 0.1752], ["Si", 0.0, 0.3333, 0.1752], ["C", 1.0, 0.5, 0.1896], ["C", 0.1667, 0.8333, 0.1896], ["C", 0.0, 0.0, 0.1896], ["C", 0.1667, 0.3333, 0.1896], ["C", 0.3333, 0.6667, 0.1896], ["C", 0.3333, 0.1667, 0.1896], ["C", 0.5, 0.5, 0.1896], ["C", 0.6667, 0.8333, 0.1896], ["C", 0.5, 1.0, 0.1896], ["C", 0.6667, 0.3333, 0.1896], ["C", 0.8333, 0.6667, 0.1896], ["C", 0.8333, 0.1667, 0.1896], ["Si", 1.0, 0.5, 0.2336], ["Si", 0.1667, 0.8333, 0.2336], ["Si", 0.0, 0.0, 0.2336], ["Si", 0.1667, 0.3333, 0.2336], ["Si", 0.3333, 0.6667, 0.2336], ["Si", 0.3333, 0.1667, 0.2336], ["Si", 0.5, 0.5, 0.2336], ["Si", 0.6667, 0.8333, 0.2336], ["Si", 0.5, 1.0, 0.2336], ["Si", 0.6667, 0.3333, 0.2336], ["Si", 0.8333, 0.6667, 0.2336], ["Si", 0.8333, 0.1667, 0.2336], ["C", 0.1667, 0.6667, 0.2482], ["C", 0.3333, 0.0, 0.2482], ["C", 0.1667, 0.1667, 0.2482], ["C", 0.3333, 0.5, 0.2482], ["C", 0.5, 0.8333, 0.2482], ["C", 0.5, 0.3333, 0.2482], ["C", 0.6667, 0.6667, 0.2482], ["C", 0.8333, 0.0, 0.2482], ["C", 0.6667, 0.1667, 0.2482], ["C", 0.8333, 0.5, 0.2482], ["C", 0.0, 0.8333, 0.2482], ["C", 0.0, 0.3333, 0.2482], ["H", 0.1667, 0.6667, 0.273], ["H", 0.3333, 0.0, 0.273], ["H", 0.1667, 0.1667, 0.273], ["H", 0.3333, 0.5, 0.273], ["H", 0.5, 0.8333, 0.273], ["H", 0.5, 0.3333, 0.273], ["H", 0.6667, 0.6667, 0.273], ["H", 0.8333, 0.0, 0.273], ["H", 0.6667, 0.1667, 0.273], ["H", 0.8333, 0.5, 0.273], ["H", 0.0, 0.8333, 0.273], ["H", 0.0, 0.3333, 0.273], ["Ti", 0.5312, 0.6909, 0.7656], ["O", 0.8419, 0.6618, 0.6742], ["O", 0.6523, 0.4905, 0.8552], ["Zr", 0.2596, 0.723, 0.8732], ["O", 0.8198, 0.2991, 0.9083], ["O", 0.7173, 0.7567, 0.7811], ["Zr", 0.3445, 0.3497, 0.9345], ["Zr", 0.9296, 0.0734, 0.7107], ["O", 0.9732, 0.1573, 0.9081], ["Ti", 0.4893, 0.4378, 0.715], ["O", 0.0894, 0.337, 0.8503], ["O", 0.8539, 0.0478, 0.7887], ["O", 0.4852, 0.4933, 0.9639], ["O", 0.5203, 0.6972, 0.9091], ["O", 0.378, 0.8919, 0.8442], ["O", 0.7561, 0.0651, 0.8437], ["O", 0.5385, 0.1052, 0.7852], ["O", 0.8661, 0.6277, 0.8904], ["O", 0.216, 0.9636, 0.7886], ["O", 0.9884, 0.7668, 0.7424], ["Zr", 0.0384, 0.374, 0.9271], ["O", 0.8207, 0.3415, 0.841], ["O", 0.6499, 0.2991, 0.6733], ["O", 0.3629, 0.6931, 0.9622], ["O", 0.7252, 0.9352, 0.7272], ["Ti", 0.2572, 0.5306, 0.7042], ["Zr", 0.6884, 0.1533, 0.8735], ["Zr", 0.8822, 0.5717, 0.8427], ["O", 0.8815, 0.7286, 0.8158], ["Zr", 0.3154, 0.0023, 0.926], ["O", 0.3302, 0.6036, 0.8503], ["Zr", 0.6757, 0.655, 0.8892], ["O", 0.1476, 0.8569, 0.902], ["O", 0.6614, 0.4299, 0.7936], ["Ti", 0.2796, 0.4609, 0.8248], ["O", 0.2851, 0.1691, 0.8996], ["Ti", 0.6608, 0.2738, 0.8075], ["O", 0.1034, 0.5721, 0.9073], ["Ti", 0.8439, 0.9908, 0.932], ["O", 0.6751, 0.0159, 0.9143], ["O", 0.6788, 0.7658, 0.8527], ["Ti", 0.0924, 0.5434, 0.7721], ["O", 0.34, 0.6707, 0.6727], ["Ti", 0.5056, 0.8178, 0.9334], ["O", 0.4829, 0.977, 0.6733], ["Zr", 0.1238, 0.1939, 0.874], ["Zr", 0.6986, 0.0648, 0.7629], ["O", 0.3834, 0.8615, 0.9101], ["O", 0.9467, 0.5565, 0.7895], ["O", 0.8368, 0.1825, 0.962], ["O", 0.3408, 0.1516, 0.6734], ["Ti", 0.1473, 0.9545, 0.7507], ["Zr", 0.368, 0.9063, 0.8], ["O", 0.0021, 0.0603, 0.8399], ["Zr", 0.4794, 0.3092, 0.8694], ["O", 0.4466, 0.7184, 0.7257], ["O", 0.1748, 0.8459, 0.9607], ["Ti", 0.5567, 0.8769, 0.7008], ["Zr", 0.0037, 0.6803, 0.9272], ["O", 0.8593, 0.6687, 0.9605], ["O", 0.9648, 0.4778, 0.6741], ["O", 0.2446, 0.7057, 0.7827], ["O", 0.519, 0.4424, 0.906], ["O", 0.8376, 0.1637, 0.6739], ["O", 0.1667, 0.3443, 0.9627], ["O", 0.6113, 0.0997, 0.7209], ["O", 0.8273, 0.4832, 0.7288], ["O", 0.8297, 0.8497, 0.9097], ["O", 0.2988, 0.9763, 0.7269], ["O", 0.3231, 0.4324, 0.7272], ["O", 0.168, 0.3723, 0.6751], ["O", 0.3296, 0.1684, 0.9609], ["O", 0.2175, 0.3855, 0.9055], ["O", 0.8067, 0.2616, 0.7858], ["O", 0.5492, 0.1903, 0.845], ["O", 0.3237, 0.324, 0.845], ["O", 0.088, 0.6639, 0.8478], ["Zr", 0.818, 0.8814, 0.8214], ["O", 0.6741, 0.8632, 0.9621], ["O", 0.1451, 0.802, 0.6737], ["Zr", 0.7997, 0.307, 0.7048], ["O", 0.4912, 0.2755, 0.7261], ["O", 0.6496, 0.8343, 0.6718], ["O", 0.4159, 0.556, 0.7925], ["Ti", 0.6754, 0.1886, 0.9386], ["Zr", 0.7977, 0.6145, 0.7701], ["O", 0.1232, 0.5583, 0.727], ["O", 0.6684, 0.3226, 0.9631], ["O", 0.5046, 0.0179, 0.9615], ["Zr", 0.9889, 0.6577, 0.7019], ["O", 0.5325, 0.1634, 0.9066], ["O", 0.0023, 0.5028, 0.9611], ["O", 0.1165, 0.406, 0.7944], ["O", 0.0728, 0.0677, 0.7394], ["O", 0.6169, 0.5807, 0.7403], ["Ti", 0.4421, 0.1136, 0.7033], ["O", 0.988, 0.0026, 0.6736], ["Zr", 0.9318, 0.2255, 0.8182], ["O", 0.5007, 0.4915, 0.674], ["O", 0.9818, 0.0078, 0.9619], ["O", 0.5386, 0.8649, 0.7803], ["O", 0.8966, 0.2247, 0.7322]]}, "structure_after_r2scan": {"lattice_angstrom": [[9.228, 5.328, 0.0], [-9.228, 5.328, 0.0], [0.0, 0.0, 43.12]], "sites_fractional": [["Si", 0.9946, 0.4947, 0.6359], ["Si", 0.1629, 0.8286, 0.6354], ["Si", 0.9968, 0.9962, 0.6359], ["Si", 0.1616, 0.3271, 0.6362], ["Si", 0.325, 0.6569, 0.636], ["Si", 0.3323, 0.1611, 0.6353], ["Si", 0.4982, 0.4953, 0.6361], ["Si", 0.6629, 0.829, 0.6349], ["Si", 0.4959, 0.9943, 0.6356], ["Si", 0.6629, 0.3264, 0.6359], ["Si", 0.8327, 0.6642, 0.6361], ["Si", 0.8278, 0.1601, 0.6361], ["C", 0.1617, 0.661, 0.6211], ["C", 0.3305, 0.9944, 0.621], ["C", 0.1653, 0.1633, 0.6218], ["C", 0.3301, 0.4935, 0.6217], ["C", 0.4936, 0.8262, 0.6217], ["C", 0.4983, 0.3296, 0.6214], ["C", 0.6647, 0.6629, 0.6219], ["C", 0.8302, 0.9961, 0.621], ["C", 0.6629, 0.1609, 0.6209], ["C", 0.8293, 0.4953, 0.6216], ["C", 0.9978, 0.831, 0.621], ["C", 0.9959, 0.3286, 0.6217], ["Si", 0.1656, 0.6654, 0.5773], ["Si", 0.3329, 0.9989, 0.5772], ["Si", 0.1666, 0.1663, 0.5776], ["Si", 0.3326, 0.4986, 0.5776], ["Si", 0.4984, 0.832, 0.5775], ["Si", 0.4999, 0.3328, 0.5774], ["Si", 0.6666, 0.666, 0.5776], ["Si", 0.8328, 0.9994, 0.5773], ["Si", 0.666, 0.1656, 0.5773], ["Si", 0.8326, 0.4991, 0.5775], ["Si", 0.9995, 0.8331, 0.5774], ["Si", 0.9991, 0.3326, 0.5775], ["C", 0.1667, 0.5, 0.5627], ["C", 0.3333, 0.8333, 0.5627], ["C", 0.1667, 1.0, 0.5627], ["C", 0.3333, 0.3333, 0.5627], ["C", 0.5, 0.6667, 0.5627], ["C", 0.5, 0.1667, 0.5627], ["C", 0.6667, 0.5, 0.5627], ["C", 0.8333, 0.8333, 0.5627], ["C", 0.6667, 1.0, 0.5627], ["C", 0.8333, 0.3333, 0.5627], ["C", 0.0, 0.6667, 0.5627], ["C", 0.0, 0.1667, 0.5627], ["Si", 0.1667, 0.5, 0.5187], ["Si", 0.3333, 0.8333, 0.5187], ["Si", 0.1667, 1.0, 0.5187], ["Si", 0.3333, 0.3333, 0.5187], ["Si", 0.5, 0.6667, 0.5187], ["Si", 0.5, 0.1667, 0.5187], ["Si", 0.6667, 0.5, 0.5187], ["Si", 0.8333, 0.8333, 0.5187], ["Si", 0.6667, 1.0, 0.5187], ["Si", 0.8333, 0.3333, 0.5187], ["Si", 0.0, 0.6667, 0.5187], ["Si", 0.0, 0.1667, 0.5187], ["C", 0.1667, 0.6667, 0.5041], ["C", 0.3333, 0.0, 0.5041], ["C", 0.1667, 0.1667, 0.5041], ["C", 0.3333, 0.5, 0.5041], ["C", 0.5, 0.8333, 0.5041], ["C", 0.5, 0.3333, 0.5041], ["C", 0.6667, 0.6667, 0.5041], ["C", 0.8333, 0.0, 0.5041], ["C", 0.6667, 0.1667, 0.5041], ["C", 0.8333, 0.5, 0.5041], ["C", 0.0, 0.8333, 0.5041], ["C", 0.0, 0.3333, 0.5041], ["Si", 0.1667, 0.6667, 0.4603], ["Si", 0.3333, 0.0, 0.4603], ["Si", 0.1667, 0.1667, 0.4603], ["Si", 0.3333, 0.5, 0.4603], ["Si", 0.5, 0.8333, 0.4603], ["Si", 0.5, 0.3333, 0.4603], ["Si", 0.6667, 0.6667, 0.4603], ["Si", 0.8333, 0.0, 0.4603], ["Si", 0.6667, 0.1667, 0.4603], ["Si", 0.8333, 0.5, 0.4603], ["Si", 0.0, 0.8333, 0.4603], ["Si", 0.0, 0.3333, 0.4603], ["C", 1.0, 0.5, 0.4459], ["C", 0.1667, 0.8333, 0.4459], ["C", 0.0, 0.0, 0.4459], ["C", 0.1667, 0.3333, 0.4459], ["C", 0.3333, 0.6667, 0.4459], ["C", 0.3333, 0.1667, 0.4459], ["C", 0.5, 0.5, 0.4459], ["C", 0.6667, 0.8333, 0.4459], ["C", 0.5, 1.0, 0.4459], ["C", 0.6667, 0.3333, 0.4459], ["C", 0.8333, 0.6667, 0.4459], ["C", 0.8333, 0.1667, 0.4459], ["Si", 1.0, 0.5, 0.402], ["Si", 0.1667, 0.8333, 0.402], ["Si", 0.0, 0.0, 0.402], ["Si", 0.1667, 0.3333, 0.402], ["Si", 0.3333, 0.6667, 0.402], ["Si", 0.3333, 0.1667, 0.402], ["Si", 0.5, 0.5, 0.402], ["Si", 0.6667, 0.8333, 0.402], ["Si", 0.5, 1.0, 0.402], ["Si", 0.6667, 0.3333, 0.402], ["Si", 0.8333, 0.6667, 0.402], ["Si", 0.8333, 0.1667, 0.402], ["C", 0.1667, 0.6667, 0.3873], ["C", 0.3333, 0.0, 0.3873], ["C", 0.1667, 0.1667, 0.3873], ["C", 0.3333, 0.5, 0.3873], ["C", 0.5, 0.8333, 0.3873], ["C", 0.5, 0.3333, 0.3873], ["C", 0.6667, 0.6667, 0.3873], ["C", 0.8333, 0.0, 0.3873], ["C", 0.6667, 0.1667, 0.3873], ["C", 0.8333, 0.5, 0.3873], ["C", 0.0, 0.8333, 0.3873], ["C", 0.0, 0.3333, 0.3873], ["H", 0.1667, 0.6667, 0.3625], ["H", 0.3333, 0.0, 0.3625], ["H", 0.1667, 0.1667, 0.3625], ["H", 0.3333, 0.5, 0.3625], ["H", 0.5, 0.8333, 0.3625], ["H", 0.5, 0.3333, 0.3625], ["H", 0.6667, 0.6667, 0.3625], ["H", 0.8333, 0.0, 0.3625], ["H", 0.6667, 0.1667, 0.3625], ["H", 0.8333, 0.5, 0.3625], ["H", 0.0, 0.8333, 0.3625], ["H", 0.0, 0.3333, 0.3625], ["Si", 0.0007, 0.5017, 0.9989], ["Si", 0.1677, 0.8362, 0.9994], ["Si", 0.9982, 0.0021, 0.9997], ["Si", 0.1671, 0.3371, 0.0005], ["Si", 0.3377, 0.671, 0.9999], ["Si", 0.3333, 0.1685, 0.9997], ["Si", 0.4993, 0.5016, 0.0006], ["Si", 0.6687, 0.8387, 0.0004], ["Si", 0.5013, 0.004, 0.0003], ["Si", 0.6681, 0.3351, 0.0006], ["Si", 0.8377, 0.6684, 0.998], ["Si", 0.8351, 0.17, 0.0002], ["C", 0.1677, 0.6687, 0.0134], ["C", 0.3339, 0.0024, 0.014], ["C", 0.1672, 0.169, 0.0139], ["C", 0.3334, 0.5028, 0.0151], ["C", 0.502, 0.8378, 0.0149], ["C", 0.5007, 0.3342, 0.0144], ["C", 0.6695, 0.6697, 0.0129], ["C", 0.8343, 0.0038, 0.015], ["C", 0.6682, 0.1686, 0.0148], ["C", 0.8347, 0.5017, 0.014], ["C", 0.0012, 0.8361, 0.0138], ["C", 0.0006, 0.3361, 0.0143], ["Si", 0.1665, 0.6667, 0.0578], ["Si", 0.3332, 0.0003, 0.0582], ["Si", 0.1667, 0.1669, 0.0581], ["Si", 0.333, 0.5005, 0.0585], ["Si", 0.5003, 0.8342, 0.0585], ["Si", 0.5, 0.3331, 0.0583], ["Si", 0.6676, 0.6672, 0.0577], ["Si", 0.8333, 0.0007, 0.0585], ["Si", 0.6669, 0.1666, 0.0585], ["Si", 0.8337, 0.5004, 0.058], ["Si", 1.0, 0.8336, 0.0579], ["Si", 0.9999, 0.3339, 0.0583], ["C", 0.1667, 0.5, 0.0729], ["C", 0.3333, 0.8333, 0.0729], ["C", 0.1667, 1.0, 0.0729], ["C", 0.3333, 0.3333, 0.0729], ["C", 0.5, 0.6667, 0.0729], ["C", 0.5, 0.1667, 0.0729], ["C", 0.6667, 0.5, 0.0729], ["C", 0.8333, 0.8333, 0.0729], ["C", 0.6667, 1.0, 0.0729], ["C", 0.8333, 0.3333, 0.0729], ["C", 0.0, 0.6667, 0.0729], ["C", 0.0, 0.1667, 0.0729], ["Si", 0.1667, 0.5, 0.1168], ["Si", 0.3333, 0.8333, 0.1168], ["Si", 0.1667, 1.0, 0.1168], ["Si", 0.3333, 0.3333, 0.1168], ["Si", 0.5, 0.6667, 0.1168], ["Si", 0.5, 0.1667, 0.1168], ["Si", 0.6667, 0.5, 0.1168], ["Si", 0.8333, 0.8333, 0.1168], ["Si", 0.6667, 1.0, 0.1168], ["Si", 0.8333, 0.3333, 0.1168], ["Si", 0.0, 0.6667, 0.1168], ["Si", 0.0, 0.1667, 0.1168], ["C", 0.1667, 0.6667, 0.1314], ["C", 0.3333, 0.0, 0.1314], ["C", 0.1667, 0.1667, 0.1314], ["C", 0.3333, 0.5, 0.1314], ["C", 0.5, 0.8333, 0.1314], ["C", 0.5, 0.3333, 0.1314], ["C", 0.6667, 0.6667, 0.1314], ["C", 0.8333, 0.0, 0.1314], ["C", 0.6667, 0.1667, 0.1314], ["C", 0.8333, 0.5, 0.1314], ["C", 0.0, 0.8333, 0.1314], ["C", 0.0, 0.3333, 0.1314], ["Si", 0.1667, 0.6667, 0.1752], ["Si", 0.3333, 0.0, 0.1752], ["Si", 0.1667, 0.1667, 0.1752], ["Si", 0.3333, 0.5, 0.1752], ["Si", 0.5, 0.8333, 0.1752], ["Si", 0.5, 0.3333, 0.1752], ["Si", 0.6667, 0.6667, 0.1752], ["Si", 0.8333, 0.0, 0.1752], ["Si", 0.6667, 0.1667, 0.1752], ["Si", 0.8333, 0.5, 0.1752], ["Si", 0.0, 0.8333, 0.1752], ["Si", 0.0, 0.3333, 0.1752], ["C", 1.0, 0.5, 0.1896], ["C", 0.1667, 0.8333, 0.1896], ["C", 0.0, 0.0, 0.1896], ["C", 0.1667, 0.3333, 0.1896], ["C", 0.3333, 0.6667, 0.1896], ["C", 0.3333, 0.1667, 0.1896], ["C", 0.5, 0.5, 0.1896], ["C", 0.6667, 0.8333, 0.1896], ["C", 0.5, 1.0, 0.1896], ["C", 0.6667, 0.3333, 0.1896], ["C", 0.8333, 0.6667, 0.1896], ["C", 0.8333, 0.1667, 0.1896], ["Si", 1.0, 0.5, 0.2336], ["Si", 0.1667, 0.8333, 0.2336], ["Si", 0.0, 0.0, 0.2336], ["Si", 0.1667, 0.3333, 0.2336], ["Si", 0.3333, 0.6667, 0.2336], ["Si", 0.3333, 0.1667, 0.2336], ["Si", 0.5, 0.5, 0.2336], ["Si", 0.6667, 0.8333, 0.2336], ["Si", 0.5, 1.0, 0.2336], ["Si", 0.6667, 0.3333, 0.2336], ["Si", 0.8333, 0.6667, 0.2336], ["Si", 0.8333, 0.1667, 0.2336], ["C", 0.1667, 0.6667, 0.2482], ["C", 0.3333, 0.0, 0.2482], ["C", 0.1667, 0.1667, 0.2482], ["C", 0.3333, 0.5, 0.2482], ["C", 0.5, 0.8333, 0.2482], ["C", 0.5, 0.3333, 0.2482], ["C", 0.6667, 0.6667, 0.2482], ["C", 0.8333, 0.0, 0.2482], ["C", 0.6667, 0.1667, 0.2482], ["C", 0.8333, 0.5, 0.2482], ["C", 0.0, 0.8333, 0.2482], ["C", 0.0, 0.3333, 0.2482], ["H", 0.1667, 0.6667, 0.273], ["H", 0.3333, 0.0, 0.273], ["H", 0.1667, 0.1667, 0.273], ["H", 0.3333, 0.5, 0.273], ["H", 0.5, 0.8333, 0.273], ["H", 0.5, 0.3333, 0.273], ["H", 0.6667, 0.6667, 0.273], ["H", 0.8333, 0.0, 0.273], ["H", 0.6667, 0.1667, 0.273], ["H", 0.8333, 0.5, 0.273], ["H", 0.0, 0.8333, 0.273], ["H", 0.0, 0.3333, 0.273], ["Ti", 0.5408, 0.7054, 0.7677], ["O", 0.848, 0.6663, 0.6738], ["O", 0.6586, 0.4966, 0.8542], ["Zr", 0.2612, 0.7225, 0.8749], ["O", 0.8095, 0.2799, 0.9056], ["O", 0.7321, 0.7789, 0.7787], ["Zr", 0.3434, 0.3475, 0.9337], ["Zr", 0.9986, 0.1351, 0.7074], ["O", 0.9744, 0.1481, 0.9078], ["Ti", 0.4759, 0.4565, 0.7153], ["O", 0.0948, 0.3185, 0.8461], ["O", 0.8723, 0.0708, 0.7902], ["O", 0.4833, 0.4885, 0.9634], ["O", 0.5134, 0.6901, 0.9081], ["O", 0.4244, 0.9124, 0.8512], ["O", 0.7862, 0.0907, 0.8442], ["O", 0.5415, 0.1015, 0.7857], ["O", 0.8711, 0.6303, 0.8899], ["O", 0.2356, 0.9768, 0.7909], ["O", 0.0008, 0.7947, 0.7422], ["Zr", 0.0348, 0.365, 0.926], ["O", 0.8391, 0.373, 0.8325], ["O", 0.6626, 0.3121, 0.674], ["O", 0.3602, 0.6847, 0.9625], ["O", 0.7975, 0.0123, 0.7263], ["Ti", 0.1825, 0.4898, 0.702], ["Zr", 0.6571, 0.1049, 0.8732], ["Zr", 0.8959, 0.5899, 0.8419], ["O", 0.8752, 0.7303, 0.8148], ["Zr", 0.3138, 0.9997, 0.9269], ["O", 0.3212, 0.5988, 0.85], ["Zr", 0.6763, 0.6542, 0.8885], ["O", 0.1498, 0.8524, 0.9023], ["O", 0.6665, 0.4386, 0.789], ["Ti", 0.2859, 0.4599, 0.8243], ["O", 0.2877, 0.1672, 0.8992], ["Ti", 0.6692, 0.2862, 0.8036], ["O", 0.0972, 0.5638, 0.9053], ["Ti", 0.8451, 0.9867, 0.9326], ["O", 0.6676, 0.0001, 0.9141], ["O", 0.6803, 0.7726, 0.8533], ["Ti", 0.1164, 0.5755, 0.7716], ["O", 0.2993, 0.6284, 0.6738], ["Ti", 0.503, 0.8079, 0.9343], ["O", 0.4995, 0.9946, 0.6744], ["Zr", 0.1233, 0.1794, 0.8729], ["Zr", 0.6943, 0.0442, 0.7648], ["O", 0.3789, 0.8535, 0.9125], ["O", 0.9663, 0.5827, 0.7873], ["O", 0.8351, 0.1771, 0.9611], ["O", 0.3443, 0.1522, 0.673], ["Ti", 0.169, 0.976, 0.7525], ["Zr", 0.3829, 0.9185, 0.806], ["O", 0.0068, 0.0139, 0.846], ["Zr", 0.4888, 0.3115, 0.8685], ["O", 0.5295, 0.8241, 0.7328], ["O", 0.1721, 0.842, 0.961], ["Ti", 0.6261, 0.9451, 0.7003], ["Zr", 0.003, 0.6766, 0.9278], ["O", 0.8589, 0.6661, 0.9605], ["O", 0.9884, 0.4909, 0.6752], ["O", 0.2764, 0.729, 0.7843], ["O", 0.52, 0.4414, 0.9051], ["O", 0.8212, 0.1548, 0.6745], ["O", 0.1654, 0.3406, 0.962], ["O", 0.6362, 0.1317, 0.7232], ["O", 0.8325, 0.5064, 0.7285], ["O", 0.8258, 0.8412, 0.9112], ["O", 0.3141, 0.9931, 0.7276], ["O", 0.3137, 0.4719, 0.7256], ["O", 0.1456, 0.3218, 0.675], ["O", 0.3286, 0.1668, 0.9607], ["O", 0.2134, 0.3805, 0.9047], ["O", 0.8032, 0.2643, 0.7784], ["O", 0.5679, 0.2017, 0.8434], ["O", 0.3314, 0.3215, 0.8445], ["O", 0.11, 0.697, 0.846], ["Zr", 0.8208, 0.8945, 0.8224], ["O", 0.6723, 0.8591, 0.9623], ["O", 0.1547, 0.8161, 0.6731], ["Zr", 0.8095, 0.3263, 0.7073], ["O", 0.4819, 0.2941, 0.7247], ["O", 0.654, 0.8351, 0.6729], ["O", 0.4248, 0.5578, 0.7932], ["Ti", 0.6738, 0.186, 0.9375], ["Zr", 0.8071, 0.6308, 0.768], ["O", 0.1328, 0.6042, 0.728], ["O", 0.6703, 0.3208, 0.9624], ["O", 0.505, 0.0156, 0.9615], ["Zr", 0.0024, 0.684, 0.7023], ["O", 0.5262, 0.1537, 0.9066], ["O", 0.002, 0.4991, 0.9603], ["O", 0.1279, 0.4275, 0.7934], ["O", 0.1179, 0.1062, 0.7397], ["O", 0.6101, 0.5954, 0.7403], ["Ti", 0.4529, 0.1323, 0.7033], ["O", 0.9964, 0.0066, 0.6736], ["Zr", 0.9376, 0.2595, 0.8142], ["O", 0.5005, 0.4937, 0.6742], ["O", 0.9814, 0.0036, 0.9621], ["O", 0.5646, 0.8733, 0.7928], ["O", 0.9833, 0.3118, 0.7236]]}, "definitions": "The barrier for holes is the channel's valence edge less the insulator's, and that for electrons is the insulator's conduction edge less the channel's. By our own rule, the glass's valence edge passes over one filled level for every 20 anions, which in oxides usually puts it 0.2 to 0.7 eV under the highest, and with nitrogen can put it further. Its conduction edge passes over up to as many empty levels that are spread over fewer than ten atoms.", "run_times": ["r²SCAN and HSE06 on the channel's crystal (8 atoms): 8 s on 16 vCPUs (Intel Xeon).", "melt, quench and vibrations of the glass with PET-MAD, 6 runs (105 atoms): 2,204 to 2,506 s each on 4 vCPUs (AMD EPYC).", "r²SCAN relaxation of the glass in the DFT code, 6 runs (105 atoms): 229 to 558 s each on 16 vCPUs (AMD EPYC).", "levels of the glass in the DFT code, once with HSE06 and twice with dielectric-dependent PBE0, 6 runs (105 atoms): 241 to 384 s each on 16 vCPUs (AMD EPYC).", "melt and quench of the insulator on the channel with PET-MAD, 10 runs (270 atoms): 1,006 to 1,803 s each on 16 vCPUs (AMD EPYC, Intel Xeon).", "r²SCAN relaxation of the stack in the DFT code, 10 runs (366 atoms): 230 to 460 s each on 16 vCPUs (AMD EPYC, Intel Xeon)."]}